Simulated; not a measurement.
{"formula": "Pb2Cu(PO4)2", "space_group": "C2/m", "property": "refractive index and optical absorption", "method": {"name": "r²SCAN by independent particles, moved to HSE06's gap, without excitons, local fields, phonons or spin–orbit coupling", "program": "dft", "known_error": "We have no test on magnets, and in our tests on 54 other crystals with direct gaps over 1.2 eV, it missed the refractive index measured below the gap by 3% on average."}, "notes": ["The onsets share the error of HSE06's gap. In our tests on nine magnetic oxides of copper, HSE06's gap was always wider than the measured one, by 1.4 eV on average.", "The remaining notes are on the crystal's structure and ground state.", "r²SCAN binds monovalent Cu in oxides too weakly against divalent Cu and the metal, by about 0.1 eV for each Cu atom in our test against measurement. So it makes Cu₂O unstable against CuO and Cu, though the real one is stable.", "r²SCAN can choose the wrong magnetic order, or give one to a crystal that really has none."], "caution": "Some of these results are doubtful; see the notes after them.", "structure": {"cell": {"a": 11.629, "b": 5.111, "c": 6.68, "beta": 105.46}, "sites": [["Pb", "4i", 0.3342, 0, 0.2882], ["Cu", "2a", 0, 0, 0], ["P", "4i", 0.3586, 0, 0.7957], ["O", "4i", 0.2307, 0, 0.6534], ["O", "4i", 0.4484, 0, 0.6645], ["O", "8j", 0.1257, 0.2564, 0.0598]], "relaxed_in": "r²SCAN", "starting_structure": "a calculated one, made by putting other elements into a structure from the Materials Project or the Crystallography Open Database and relaxing it with the learned potential PET-OMat"}, "values": {"refractive_index_at_long_wavelengths": 1.81, "electronic_permittivity": 3.27, "refractive_index_at_589_nm": 1.84, "refractive_index_at_589_nm_by_polarisation": {"at 11° from c": 1.79, "at 26° from a": 1.84, "along b": 1.88}, "birefringence_at_long_wavelengths": 0.065, "birefringence_at_589_nm": 0.084, "abbe_number": 36, "onset_of_direct_absorption_at_1_per_μm_eV": 4.07, "onset_above_band_gap_eV": 0.05, "onset_of_direct_absorption_at_10_per_μm_eV": 4.07, "direct_absorption_at_589_nm_per_μm": 0, "efficiency_of_an_ideal_solar_cell_0.5_μm_thick_by_direct_absorption_percent": 0.0}, "ground_state": {"method": "r²SCAN", "program": "dft", "energy_above_hull_meV_per_atom": 1, "magnetic_order": "antiferromagnetic"}, "notes_on_the_results": {"notes": ["Every transition is moved up by 2.11 eV, which makes the least direct gap 4.07 eV, as in HSE06. The band gap in HSE06 is 4.02 eV, and without phonons nothing is absorbed between the two.", "The transition across r²SCAN's least direct gap is weak: its Kane energy 2|p|²/m is 0.19 eV, as a mean over polarisations. No transition at that point up to 3.0 eV higher has a mean Kane energy of 1 eV. But absorption is strong just above that gap, so the transition across the least direct gap doesn't describe the edge.", "Some polarisation reaches 1 per μm at 4.07 eV, but from 4.24 to 4.43 eV none does, and only at 5.07 eV do they all. The first polarisation lies at 8° from b and the last at 21° from c, 82° apart. In between, the strongest absorption falls back to 0.00 per μm, at 4.32 eV.", "Up to 11 eV, the mean ε₂, smoothed by 0.1 eV, has peaks of 1.1 at 5.3 eV, 4.7 at 9.0 eV and 4.0 at 10.4 eV.", "The shift exceeds the gap that it corrects, so the strength of the absorption near the edge is uncertain. Where that absorption is strong, the index is uncertain too, even at long wavelengths. In a magnet one shift for all transitions is crude, and those within an ion's own shell, which colour many such crystals, are missing. Its magnetic order, with its orbitals, has less symmetry than the given structure, and so adds to any difference between polarisations. Domains, or warmth, would average that part out. If p, d or f levels of Pb form a band edge, spin–orbit coupling mixes them, which can brighten a weak or forbidden transition, though not one that parity forbids, and can shrink the spread between polarisations.", "A weaker band lies below the main absorption, and the onset at 1 per μm may be either's.", "The remaining notes are on the crystal's structure and ground state.", "Without a U, the gap in r²SCAN of a compound with moments on an open d shell can be several times too narrow."]}, "run_times": {"this_property": ["HSE06 single point with band energies (26 atoms, 24 k-points, bands at 4 k-points, spin-polarised): 36 s on 16 vCPUs (AMD EPYC).", "r²SCAN single point with independent-particle optics (26 atoms, 120 k-points, 186 bands, k·p interpolation between the k-points, spin-polarised): 3.1 min on 16 vCPUs (Intel Xeon).", "r²SCAN single point with independent-particle optics (26 atoms, 120 k-points, 1 k-point for the optics, 38 empty bands, spin-polarised): 92 s on 16 vCPUs (Intel Xeon).", "Together these used 83 vCPU-minutes."]}}